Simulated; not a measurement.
{"formula": "RaYCuFeO5", "space_group": "P4mm", "property": "band gap", "method": {"name": "HSE06, without phonons or spin–orbit coupling, but for the values that name the coupling", "program": "dft", "known_error": "In our tests on 44 magnetic insulators of 3d metals, HSE06 missed the measured gap, mostly an edge of absorption, by 0.7 eV on average, and was usually too wide."}, "notes": ["Whether the gap is direct is judged in the zone of the magnetic cell, which is twice as large as the crystal's primitive cell and folds its bands.", "HSE06 can hold up moments and open a false gap in a compound that is really a metal, as many with one d electron or a mixed valence are.", "Excitations within a partly filled d shell can absorb light far below this gap.", "That is with the moments along c, and is only an estimate, since a magnet's band edges may be other states in the two methods.", "The remaining notes are on the crystal's structure and ground state.", "One compound that might be among its lowest competing phases, Ra₁₄Y₇Cu₂₀O₄₂ (structure by analogy, space group P1, with 83 atoms in its primitive cell), went uncalculated, so the energy above the hull may be too low.", "Nearly all the compounds of Ra from which the hull is built are copies of like elements' compounds, so a missing competing phase is likelier than usual.", "r²SCAN+U can choose the wrong magnetic order, or give one to a crystal that really has none."], "values": {"band_gap_eV": 2.63, "gap_type": "indirect", "least_direct_gap_eV": 3.19, "band_gap_with_spin_orbit_eV": 2.61, "sizes_of_the_largest_moments_within_atomic_spheres_μB": {"Fe": 3.76, "Cu": 0.67, "O": 0.23}}, "structure": {"cell": {"a": 3.876, "c": 7.975}, "sites": [["Ra", "1a", 0, 0, 0], ["Y", "1a", 0, 0, 0.4703], ["Cu", "1b", 0.5, 0.5, 0.2687], ["Fe", "1b", 0.5, 0.5, 0.7068], ["O", "1b", 0.5, 0.5, 0.9385], ["O", "2c", 0.5, 0, 0.287], ["O", "2c", 0.5, 0, 0.6406]], "relaxed_in": "r²SCAN+U (U = 2.5 eV on Fe)", "starting_structure": "a guess, made by putting other elements into another crystal's structure, with its cell estimated from like compounds, by learned potentials and a fit to DFT's volumes"}, "ground_state": {"method": "r²SCAN+U", "program": "dft", "energy_above_hull_meV_per_atom": 0, "band_gap_eV": 0.41, "band_gap_with_spin_orbit_eV": 0.38, "magnetic_order": "antiferromagnetic"}, "notes_on_the_results": {"notes": ["The gap with spin–orbit coupling is HSE06's, less the 0.02 eV that the coupling takes from the gap in r²SCAN+U on this structure."]}, "run_times": {"this_property": ["HSE06 single point with band energies (18 atoms, 32 k-points, bands at 2 k-points, spin-polarised): 55 s on 32 vCPUs (Intel Xeon)."]}}